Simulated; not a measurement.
{"formula": "NaB(OH)4", "space_group": "P2_12_12_1", "property": "second-order optical susceptibility", "method": {"name": "r²SCAN perturbation theory to third order, for the electrons at low frequency with the ions held", "program": "The DFT code, with our own scripts for the figures over directions", "known_error": "In our tests on 17 crystals with gaps over 1.5 eV in r²SCAN, a main entry was typically 15% from the one measured with infrared light and at worst 3 times it, in NaNO₂, and small entries were far rougher."}, "notes": ["The response has local fields but no excitons, and keeps r²SCAN's own gap, which is about 6.0 eV on its k-mesh, though a mesh can miss the band edges.", "d is half of χ⁽²⁾, in Voigt's notation with x, y and z along a, b and c. Symmetry, and Kleinman's at low frequency, gives the entries that aren't listed, and all change sign in the inverted crystal.", "A powder's d is Kurtz and Perry's root mean square over orientations, which ignores phase matching. The largest d is a size, without its sign.", "Miller's ratio is the powder's d over the cube of the mean linear susceptibility.", "The groups that contain hydrogen are held in one orientation here. In a real crystal such groups often turn or are disordered, which can average their share of the effect away.", "The remaining notes are on the crystal's structure and ground state.", "The gap in r²SCAN is typically 20 to 30% too narrow, by our tests."], "structure": {"cell": {"a": 5.328, "b": 6.484, "c": 9.432}, "sites": [["Na", "4a", 0.0433, 0.2206, 0.2286], ["H", "4a", 0.0053, 0.7311, 0.7836], ["H", "4a", 0.1578, 0.2174, 0.9377], ["H", "4a", 0.1799, 0.8985, 1.0018], ["H", "4a", 0.2166, 0.445, 0.5932], ["B", "4a", 0.0234, 0.5092, 0.9399], ["O", "4a", 0.1025, 0.7009, 0.8699], ["O", "4a", 0.1089, 0.5157, 0.0893], ["O", "4a", 0.1341, 0.3279, 0.8681], ["O", "4a", 0.2467, 0.0108, 0.0599]], "relaxed_in": "r²SCAN", "starting_structure": "a calculated one from the Open Quantum Materials Database"}, "values": {"powder_d_pm_per_V": 0.1, "largest_d_with_pump_and_harmonic_polarised_alike_pm_per_V": 0.13, "light_polarised_for_that_d": "at θ = 55° from z and φ = 45° from x", "d_pm_per_V": {"d14": -0.12}, "refractive_indices_for_light_polarised": {"along a": 1.495, "along b": 1.523, "along c": 1.512}, "miller_ratio_pm_per_V": 0.047}, "measured": ["Measured on NaBO2(H2O)2 (P-1): refractive index 1.473 (at 589 nm, middle principal value).", "Measured on NaBO2(H2O)2 (P-1): refractive index 1.484 (at 589 nm, greatest principal value).", "Measured on NaBO2(H2O)2 (P-1): refractive index 1.439 (at 589 nm, least principal value)."], "ground_state": {"method": "r²SCAN", "program": "dft", "energy_above_hull_meV_per_atom": 0, "magnetic_order": "none"}, "run_times": {"this_property": ["r²SCAN DFPT Raman tensors and χ⁽²⁾ with their ground state (40 atoms, 18 k-points, 48-point k-mesh for the density and further k-points of its own for the field's response): 66 s on 16 vCPUs (Intel Xeon)."]}}